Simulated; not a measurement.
{"formula": "In", "space_group": "P6_3/mmc", "property": "plasma frequency and Fermi velocity", "method": {"name": "r²SCAN", "program": "The DFT code and BoltzTraP2 26.3.1", "known_error": "In our tests on 28 metals, its plasma frequencies missed the measured ones by 13% in the median and were mostly too high, most of all in the magnets Fe and FeSn, at 1.7 and 2.6 times the measured."}, "notes": ["BoltzTraP2 interpolated the bands from 14144 irreducible k-points. The sums over the Fermi surface are at 300 K, without spin–orbit coupling. The plasma frequency is Drude's, unscreened. All electrons are taken to have one mean free path λ, which isn't calculated. Correlations that make electrons heavier are left out."], "structure": {"cell": {"a": 3.315, "c": 11.058}, "sites": [["In", "2a", 0, 0, 0], ["In", "2c", "1/3", "2/3", 0.25]], "relaxed_in": "r²SCAN", "starting_structure": "a calculated one from the Open Quantum Materials Database"}, "values": {"plasma_frequency_eV": 9.4, "rms_fermi_velocity_1e5_m_per_s": 14.9, "resistivity_times_mean_free_path_1e-16_ohm_m2": 8.58, "lowest_plasma_frequency_eV": 9.06, "highest_plasma_frequency_eV": 10.05, "resistivity_times_mean_free_path_along_best_axis_1e-16_ohm_m2": 7.93, "resistivity_times_mean_free_path_along_worst_axis_1e-16_ohm_m2": 8.95}, "measured": ["Measured on In (I4/mmm): plasma energy 10.9 eV (unrestricted Drude plus two-Lorentz fit)."], "ground_state": {"method": "r²SCAN", "program": "dft", "energy_above_hull_meV_per_atom": 4, "magnetic_order": "none"}, "notes_on_the_results": {"notes": ["The plasma frequency is 9.06 eV in the ab plane and 10.05 along c, with a root mean square of 9.40. On their own k-mesh, these sums have 0.40 states per eV and atom at the Fermi level.", "The resistivity times λ is 8.95 × 10⁻¹⁶ Ω m² in the ab plane and 7.93 along c, with a harmonic mean of 8.58.", "The remaining notes are on the crystal's structure and ground state.", "r²SCAN puts another form of this element lower, and its energy above the hull is measured from that."]}, "run_times": {"this_property": ["r²SCAN single point with band energies, 9 runs (4 atoms, 576 k-points): from 8 s (bands at 72 k-points) to 20 s (bands at 320 k-points) on 4 vCPUs (AMD EPYC), summing to 2.4 min.", "r²SCAN single point with band energies, 10 runs (4 atoms, 576 k-points): from 7 s (bands at 1,029 k-points) to 26 s (bands at 2,829 k-points) on 16 vCPUs (AMD EPYC), summing to 3.1 min.", "BoltzTraP2, band interpolation and Boltzmann transport, 5 runs (4 atoms, 6 bands): from 12 s (400 irreducible k-points) to 76 s (2,520 irreducible k-points) on 4 vCPUs (AMD EPYC), summing to 2.4 min.", "BoltzTraP2, band interpolation and Boltzmann transport, 2 runs (4 atoms, 6 bands): 5.3 min (7,111 irreducible k-points) and 21 min (14,144 irreducible k-points) on 32 vCPUs.", "Together these used 15 vCPU-hours."]}}